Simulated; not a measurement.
{"formula": "MnAu3Ga", "space_group": "Cmcm", "property": "plasma frequency and Fermi velocity", "method": {"name": "r²SCAN", "program": "The DFT code and BoltzTraP2 26.3.1", "known_error": "In our tests on 28 metals, its plasma frequencies missed the measured ones by 13% in the median and were mostly too high, most of all in the magnets Fe and FeSn, at 1.7 and 2.6 times the measured."}, "notes": ["BoltzTraP2 interpolated the bands from 784 irreducible k-points. The sums over the Fermi surface are at 300 K, without spin–orbit coupling. The plasma frequency is Drude's, unscreened. All electrons are taken to have one mean free path λ, which isn't calculated. Correlations that make electrons heavier are left out.", "These are the figures of the magnetic order that is given, and can change much with that order.", "The remaining notes are on the crystal's structure and ground state.", "r²SCAN can give a metal moments that are too large, or that the real one lacks, and can choose the wrong order."], "structure": {"cell": {"a": 4.826, "b": 14.362, "c": 4.82}, "sites": [["Mn", "4c", 0, 0.1495, 0.25], ["Au", "4c", 0, 0.5557, 0.25], ["Au", "4c", 0, 0.7502, 0.25], ["Au", "4c", 0, 0.9457, 0.25], ["Ga", "4c", 0, 0.354, 0.25]], "relaxed_in": "r²SCAN", "starting_structure": "a calculated one from the Alexandria database"}, "values": {"plasma_frequency_eV": 5.3, "rms_fermi_velocity_1e5_m_per_s": 8.94, "resistivity_times_mean_free_path_1e-16_ohm_m2": 16.3, "lowest_plasma_frequency_eV": 2.79, "highest_plasma_frequency_eV": 6.21, "resistivity_times_mean_free_path_along_best_axis_1e-16_ohm_m2": 11.7, "resistivity_times_mean_free_path_along_worst_axis_1e-16_ohm_m2": 54.1}, "ground_state": {"method": "r²SCAN", "program": "dft", "energy_above_hull_meV_per_atom": 56, "magnetic_order": "antiferromagnetic"}, "notes_on_the_results": {"notes": ["The plasma frequency is 6.21 eV along c, 6.16 along a and 2.79 along b, with a root mean square of 5.30. On their own k-mesh, these sums have 0.22 states per eV and atom at the Fermi level.", "The resistivity times λ is 11.7 × 10⁻¹⁶ Ω m² along c, 12.5 along a and 54.1 along b, with a harmonic mean of 16.3."]}, "run_times": {"this_property": ["r²SCAN single point with band energies, 13 runs (20 atoms, 270 k-points, spin-polarised): from 39 s (bands at 156 k-points) to 2.6 min (bands at 160 k-points) on 16 vCPUs, summing to 19 min.", "BoltzTraP2, band interpolation and Boltzmann transport, 4 runs (20 atoms, 20 bands): from 7 s (54 irreducible k-points) to 18 s (784 irreducible k-points) on 4 vCPUs (AMD EPYC), summing to 47 s.", "Together these used 5.2 vCPU-hours."]}}